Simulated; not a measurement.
{"formula": "Y2FeNi3P4", "space_group": "P-4m2", "property": "Bader charges", "method": {"name": "r²SCAN, with Bader's analysis of the density", "program": "our DFT code", "known_error": "In our tests on over 100 crystals, our DFT code's and VASP's mean charges of an element differed by 0.01 e in the median, and by about 0.3 e at most, in perchlorates, where our DFT code's match a calculation with all the electrons."}, "notes": ["Sites are numbered by element in the order of the structure's list, and are given only where an element's atoms differ by 0.05 e or more.", "A Bader charge is not an oxidation state: in a salt it's usually smaller, and in an alloy it also counts how the atoms share the space.", "Our own script averages the atoms' charges, and gives any maximum of the density on a bond between two like atoms of a non-metal or metalloid to those atoms.", "Electrons between the atoms, as in an electride, count as an atom's unless the density has a maximum there.", "The remaining notes are on the crystal's structure and ground state.", "r²SCAN puts the magnetic metals Cr, Fe and Co too low in energy beside many of their compounds, so one that has been made can seem unstable, most of all where that element is among its competing phases.", "r²SCAN can give a metal moments that are too large, or that the real one lacks, and can choose the wrong order."], "structure": {"cell": {"a": 3.966, "c": 9.088}, "sites": [["Y", "2g", 0, 0.5, 0.2567], ["Fe", "1a", 0, 0, 0], ["Ni", "1b", 0.5, 0.5, 0], ["Ni", "2g", 0, 0.5, 0.6159], ["P", "1c", 0.5, 0.5, 0.5], ["P", "1d", 0, 0, 0.5], ["P", "2g", 0, 0.5, 0.8682]], "relaxed_in": "r²SCAN", "starting_structure": "a calculated one from the Alexandria database"}, "values": {"mean_charges_e": {"Y": 1.76, "Fe": 0.26, "Ni": -0.16, "P": -0.82}, "charges_of_unlike_sites_e": {"Ni1": -0.1, "Ni2": -0.19, "P1": -0.6, "P2": -0.59, "P3": -1.05}, "mean_basin_volumes_Å3": {"Y": 14.0, "Fe": 11.9, "Ni": 12.0, "P": 16.8}}, "ground_state": {"method": "r²SCAN", "program": "our DFT code", "energy_above_hull_meV_per_atom": 61, "magnetic_order": "antiferromagnetic"}, "run_times": {"this_property": ["Our DFT code, r²SCAN single point with Bader charges (40 atoms, 200 k-points, spin-polarised): 5.0 min on 16 vCPUs (AMD EPYC)."]}}